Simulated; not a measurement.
{"formula": "MgRu2Ge", "space_group": "Cmcm", "property": "Mössbauer parameters", "of": {"nucleus": "99Ru"}, "method": {"name": "r²SCAN", "program": "dft", "known_error": "In our tests its isomer shifts missed 11 measured ones by 0.06 mm/s on average, of a range of 1.9."}, "notes": ["The parameters are for atoms at rest. Velocities are for the γ ray of 89.4 keV. The coupling is eQVzz, for the excited level's tabulated quadrupole moment Q of +231 mb (Stone, IAEA, INDC(NDS)-0833, 2021).", "The isomer shift is against Ru metal, from the density at the nucleus by a straight line that is fitted to the measured shifts of 11 sites. Four of those are complex ions, which we calculated in salts of our own choice. We haven't compared this nucleus's calculated couplings with measured ones."], "structure": {"cell": {"a": 3.011, "b": 10.665, "c": 7.353}, "sites": [["Mg", "4c", 0, 0.0258, 0.25], ["Ru", "8f", 0, 0.3644, 0.0225], ["Ge", "4c", 0, 0.7648, 0.25]], "relaxed_in": "r²SCAN", "starting_structure": "a calculated one from the Alexandria database"}, "values": {"sites": {"Ru": {"isomer_shift_mm_per_s": -0.46, "quadrupole_coupling_mm_per_s": 0.13, "Vzz_1e21_V_per_m2": 1.65, "asymmetry": 0.66, "Vzz_axis": "along a"}}}, "ground_state": {"method": "r²SCAN", "program": "dft", "energy_above_hull_meV_per_atom": 111, "magnetic_order": "none"}, "notes_on_the_results": {"notes": ["By Löwdin's projections, Ru's d orbitals hold 7.63 electrons, and dxy + dx²−y² − (dxz + dyz)/2 − dz² is +0.09, with z along the axis of Vzz. These counts move charge from anions to cations, so they compare only between sites with like neighbours, and to about 0.03 electron. A positive imbalance makes Vzz more positive, but uneven p orbitals, which aren't counted, often outweigh it."]}, "run_times": {"this_property": ["r²SCAN single point with electric field gradients, 2 runs (8 atoms): 16 s (1,800 k-points) and 30 s (3,402 k-points) on 16 vCPUs (Intel Xeon).", "r²SCAN single point (8 atoms, 864 k-points): 65 s on 4 vCPUs (Intel Xeon).", "Together these used 17 vCPU-minutes."]}}